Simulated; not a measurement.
{"material": "amorphous SiO₂/largely crystalline HfO₂ with an oxide layer of 75% Nb and 25% Sc", "family": "dipole layers between amorphous silica and largely crystalline hafnia", "design": {"dopant": "Sc", "codopant": "Nb", "share": 75}, "added_cations_1e14_per_cm2": {"Nb": 5.44, "Sc": 1.81}, "method": "Learned potentials made this structure. NEP89 quenched the two films, and PET-MAD relaxed them, and then, with every mass set to 25 u, melted the middle of the stack at 5000 K, held it at 3200 K for 4.5 ps, cooled it to 1400 K in 9 ps and then to 100 K, and relaxed it. r²SCAN at 500 eV (PAW, Γ point, dipole correction) then relaxed it for up to 12 steps, towards 0.12 eV/Å. Atoms tagged 0 stayed where the potentials put them, and those tagged 2 moved as one body. The undoped stacks' and crystalline oxides' values were calculated beforehand in the DFT code, with the same PAW files. A threshold shift is the vacuum step of a blank, which is the same stack with a layer of HfO₂, less this stack's.", "check_against_measurements": "This method missed its check: for six elements, differences between mean shifts were 0.32 V off, where 0.25 was allowed and predicting no change gives 0.44. That supports a large change's direction, and not its size. The other quantities are unchecked. No measured shift was compared for Nb. Measured with Sc alone, in other stacks: −0.05 V for a whole film of its oxide, with fixed charge taken out (Adachi et al., ECS Transactions 11(4), 157, 2007).", "limits": "There is no silicon channel, gate metal or fixed charge, and the layer was put at the interface by hand. The potentials have no explicit long-range electrostatics. PET-MAD's energies favour large dipoles more than r²SCAN's do, so it probably exaggerates differences between layers. The slab's free faces can set its gap. The melt's height is fixed by an assumed volume for each oxide, which the added thickness mostly repeats.", "note": "This is one small glass. Its step scatters from glass to glass by 0.6 to 1.2 V, depending on the layer, so only the mean of many is a prediction. A state's shares are as the DFT code divides it among the atoms, and another division would give other shares.", "zero_of_the_shifts": "The blank only adds HfO₂ to HfO₂, which should shift nothing, yet its vacuum step lies 0.26 ± 0.05 V from that of the stack with no layer, for an unknown cause. So the zero of these shifts is unsure by about that much, and those from the blank were mostly more negative than the measured ones. This layer's mean shift is negative from the blank and positive from the stack with no layer, so the calculation doesn't show which way it moves a threshold.", "threshold_shift_of_all_cells_V": {"mean": -0.205, "standard_error": 0.066, "cells": 126, "mean_from_the_stack_with_no_layer": 0.056}, "r2SCAN": {"vacuum_step_hafnia_less_silica_eV": -1.37, "slab_gap_eV": 2.427, "highest_filled_state_shares": {"O": 0.93, "Si": 0.06, "Hf": 0.0, "Nb": 0.01, "Sc": 0.0}, "lowest_empty_state_shares": {"O": 0.3, "Si": 0.01, "Hf": 0.03, "Nb": 0.66, "Sc": 0.0}, "threshold_shift_V": -0.27, "largest_force_left_eV_per_angstrom": 0.106, "dopants": {"Nb": {"effective_coordination_number": 4.51, "oxygen_bond_angstrom": 1.909, "share_of_its_oxygens_on_Si": 0.32, "share_of_its_oxygens_on_Hf": 0.48}, "Sc": {"effective_coordination_number": 5.12, "oxygen_bond_angstrom": 2.083, "share_of_its_oxygens_on_Si": 0.09, "share_of_its_oxygens_on_Hf": 0.73}}, "Si_O_Si_bridges": 42, "oxygens_on_one_Si": 11, "O_O_bonds": 0}, "HSE06_on_that_structure": {"vacuum_step_hafnia_less_silica_eV": -1.483, "slab_gap_eV": 3.542}, "structure_from_the_learned_potentials": {"cell_angstrom": [10.5, 10.5, 30.0], "elements": "O O Si O Si O Si O O O O Si O Si O O Si O O O O O O Si O O O O Si O O O Si Si Si O O Si O O Si O Si O O Si Si O O Si O Si Si O Si Si O O O O O O O O O O O Si O O Si Si O O Hf Hf O O O Hf Hf O O O O Hf Hf O Hf O Hf Hf O O O O O O O Hf Hf O O O O O O O O O Hf Hf O O O Hf Hf O O Hf O Hf O O O O Hf O Hf Hf O Hf Hf O O O O O Hf O Hf O O O Nb O O O Nb O O Nb O O Nb O O O O Sc O Nb Nb O O Sc O O O O", "tags": "00001100111011010101000000110000100001011011001110101111010001100100101011122122111212212221211121221111211112211212122221222111222112221212122111111111111111111111111111", "positions_angstrom": [[2.664, 7.051, 7.703], [5.564, 3.476, 8.175], [6.219, 0.589, 7.204], [2.446, 10.055, 9.114], [3.97, 4.222, 12.03], [6.357, 8.857, 14.547], [6.163, 3.412, 6.674], [1.375, 8.033, 5.67], [3.971, 9.906, 13.942], [6.622, 6.654, 10.317], [0.396, 0.64, 12.228], [8.824, 4.387, 7.492], [4.853, 5.59, 12.093], [9.247, 1.235, 15.04], [7.292, 1.156, 8.317], [0.482, 6.407, 12.174], [5.41, 6.345, 6.181], [4.06, 7.08, 10.072], [6.736, 7.254, 5.871], [9.64, 8.728, 12.048], [0.376, 8.959, 7.922], [8.032, 5.595, 8.172], [9.531, 3.603, 8.732], [0.558, 3.048, 8.754], [3.46, 4.846, 8.753], [6.916, 9.828, 6.47], [4.264, 3.029, 13.098], [7.137, 9.858, 10.396], [0.179, 8.973, 6.323], [4.008, 6.889, 5.486], [3.392, 2.081, 8.775], [5.607, 4.732, 5.857], [1.082, 5.195, 13.076], [7.649, 8.38, 6.662], [3.836, 6.4, 8.63], [9.908, 4.815, 6.351], [5.872, 1.86, 6.207], [10.15, 9.904, 13.037], [5.21, 6.528, 7.779], [1.049, 8.131, 10.335], [10.369, 1.249, 10.805], [7.77, 8.082, 8.272], [5.259, 6.9, 11.185], [9.214, 6.882, 10.192], [9.162, 8.438, 6.024], [3.307, 0.58, 8.152], [7.867, 6.81, 9.28], [10.442, 10.446, 9.863], [7.426, 1.8, 18.731], [0.934, 4.253, 6.246], [2.403, 4.623, 12.317], [4.21, 3.451, 9.038], [7.726, 0.62, 9.801], [7.359, 8.794, 18.784], [1.005, 9.376, 9.316], [5.405, 9.316, 13.327], [0.987, 2.714, 5.624], [4.381, 3.479, 10.643], [1.383, 4.032, 7.775], [1.86, 5.415, 5.613], [4.829, 0.07, 7.9], [0.763, 2.548, 10.312], [8.767, 1.594, 10.587], [2.594, 0.757, 6.697], [7.766, 3.491, 6.692], [8.551, 0.494, 16.303], [0.278, 0.039, 5.817], [2.464, 6.873, 6.083], [5.294, 8.172, 12.177], [0.528, 1.597, 8.006], [10.313, 7.504, 11.196], [1.073, 1.298, 6.476], [8.985, 8.294, 16.228], [10.429, 4.133, 13.437], [8.722, 5.274, 20.378], [2.423, 8.762, 24.093], [0.953, 8.765, 22.699], [2.18, 5.472, 18.505], [8.924, 8.774, 22.492], [2.425, 1.76, 24.092], [8.702, 8.81, 20.378], [8.377, 2.643, 15.033], [10.118, 3.514, 20.795], [1.278, 0.014, 24.513], [0.435, 9.044, 14.205], [2.424, 5.258, 24.09], [10.341, 3.512, 22.977], [2.298, 3.573, 20.456], [7.678, 5.264, 24.077], [3.722, 7.011, 24.463], [5.087, 7.013, 22.987], [3.428, 1.779, 20.334], [3.721, 0.012, 24.468], [6.176, 3.518, 17.207], [7.555, 0.054, 20.611], [3.768, 5.224, 16.06], [8.924, 1.763, 22.495], [4.802, 3.607, 20.85], [0.956, 5.261, 22.694], [5.085, 0.013, 22.99], [3.505, 5.288, 20.334], [10.065, 10.488, 20.786], [7.604, 7.058, 20.664], [2.054, 8.536, 18.855], [3.67, 8.767, 22.507], [10.107, 8.59, 18.898], [10.13, 7.017, 20.819], [4.866, 5.287, 18.796], [4.754, 0.01, 20.886], [6.199, 8.764, 22.694], [5.088, 3.512, 22.986], [0.83, 3.53, 19.074], [7.332, 5.298, 18.881], [6.202, 1.761, 22.7], [4.933, 1.779, 19.047], [10.343, 7.013, 22.976], [3.404, 8.785, 20.397], [8.974, 7.016, 24.445], [6.531, 0.011, 24.512], [7.676, 8.764, 24.079], [8.927, 5.265, 22.492], [6.163, 7.08, 19.204], [1.277, 3.513, 24.514], [8.973, 0.016, 24.455], [3.674, 1.76, 22.506], [10.206, 5.324, 18.93], [8.811, 1.736, 20.346], [4.844, 8.77, 19.036], [7.679, 1.762, 24.083], [10.339, 0.016, 22.98], [3.722, 3.508, 24.462], [6.053, 10.476, 19.235], [6.158, 3.54, 19.282], [6.202, 5.264, 22.692], [6.532, 3.516, 24.508], [1.28, 7.01, 24.508], [4.79, 6.96, 20.829], [8.972, 3.514, 24.448], [6.998, 1.718, 16.675], [3.673, 5.259, 22.506], [5.733, 5.316, 16.497], [0.955, 1.764, 22.698], [6.533, 7.015, 24.506], [7.631, 3.482, 20.652], [0.846, 7.08, 19.212], [0.887, 6.949, 16.864], [2.267, 2.065, 18.394], [6.992, 5.102, 15.06], [8.514, 4.451, 14.018], [5.79, 1.771, 15.096], [1.32, 10.423, 17.042], [4.566, 1.312, 13.885], [9.323, 6.309, 14.447], [1.155, 3.721, 16.775], [10.303, 7.581, 15.299], [6.15, 7.147, 17.093], [7.785, 4.369, 12.489], [6.071, 0.023, 17.16], [5.795, 0.349, 12.763], [0.809, 10.344, 19.014], [10.232, 1.812, 18.849], [1.983, 5.35, 16.45], [1.727, 1.584, 16.497], [3.125, 1.561, 15.355], [0.286, 1.644, 15.233], [7.032, 8.89, 16.375], [1.5, 5.84, 14.589], [2.211, 6.904, 20.632], [2.313, 0.086, 20.345], [8.985, 0.25, 13.783]]}, "structure_after_r2SCAN": {"cell_angstrom": [10.5, 10.5, 30.0], "elements": "O O Si O Si O Si O O O O Si O Si O O Si O O O O O O Si O O O O Si O O O Si Si Si O O Si O O Si O Si O O Si Si O O Si O Si Si O Si Si O O O O O O O O O O O Si O O Si Si O O Hf Hf O O O Hf Hf O O O O Hf Hf O Hf O Hf Hf O O O O O O O Hf Hf O O O O O O O O O Hf Hf O O O Hf Hf O O Hf O Hf O O O O Hf O Hf Hf O Hf Hf O O O O O Hf O Hf O O O Nb O O O Nb O O Nb O O Nb O O O O Sc O Nb Nb O O Sc O O O O", "tags": "00001100111011010101000000110000100001011011001110101111010001100100101011122122111212212221211121221111211112211212122221222111222112221212122111111111111111111111111111", "positions_angstrom": [[2.664, 7.051, 7.703], [5.564, 3.476, 8.175], [6.219, 0.589, 7.204], [2.446, 10.055, 9.114], [4.032, 4.254, 12.011], [6.552, 8.927, 14.434], [6.163, 3.412, 6.674], [1.375, 8.033, 5.67], [4.132, 9.936, 13.936], [6.658, 6.646, 10.31], [0.466, 0.637, 12.181], [8.824, 4.387, 7.492], [4.92, 5.61, 12.078], [9.407, 1.294, 14.964], [7.292, 1.156, 8.317], [0.524, 6.412, 12.116], [5.41, 6.345, 6.181], [4.084, 7.083, 10.067], [6.736, 7.254, 5.871], [9.668, 8.732, 12.018], [0.376, 8.959, 7.922], [8.032, 5.595, 8.172], [9.531, 3.603, 8.732], [0.558, 3.048, 8.754], [3.46, 4.846, 8.753], [6.916, 9.828, 6.47], [4.347, 3.09, 13.09], [7.176, 9.834, 10.37], [0.179, 8.973, 6.323], [4.008, 6.889, 5.486], [3.392, 2.081, 8.775], [5.607, 4.732, 5.857], [1.154, 5.231, 13.029], [7.649, 8.38, 6.662], [3.836, 6.4, 8.63], [9.908, 4.815, 6.351], [5.872, 1.86, 6.207], [10.226, 9.904, 12.986], [5.21, 6.528, 7.779], [1.078, 8.139, 10.315], [10.386, 1.251, 10.786], [7.77, 8.082, 8.272], [5.301, 6.918, 11.164], [9.248, 6.883, 10.161], [9.162, 8.438, 6.024], [3.307, 0.58, 8.152], [7.889, 6.811, 9.27], [10.437, 10.449, 9.844], [7.624, 1.919, 18.614], [0.934, 4.253, 6.246], [2.469, 4.664, 12.269], [4.21, 3.451, 9.038], [7.737, 0.62, 9.8], [7.562, 8.912, 18.659], [1.007, 9.383, 9.305], [5.535, 9.36, 13.257], [0.987, 2.714, 5.624], [4.413, 3.488, 10.633], [1.383, 4.032, 7.775], [1.86, 5.415, 5.613], [4.829, 0.07, 7.9], [0.776, 2.552, 10.304], [8.779, 1.586, 10.596], [2.594, 0.757, 6.697], [7.766, 3.491, 6.692], [8.727, 0.587, 16.253], [0.278, 0.039, 5.817], [2.464, 6.873, 6.083], [5.348, 8.194, 12.144], [0.528, 1.597, 8.006], [10.34, 7.512, 11.162], [1.073, 1.298, 6.476], [9.164, 8.38, 16.141], [10.528, 4.149, 13.392], [8.932, 5.383, 20.245], [2.629, 8.88, 23.962], [1.158, 8.882, 22.568], [2.396, 5.561, 18.391], [9.129, 8.891, 22.361], [2.63, 1.878, 23.961], [8.909, 8.924, 20.246], [8.533, 2.699, 14.925], [10.329, 3.623, 20.667], [1.483, 0.131, 24.382], [0.572, 9.049, 14.104], [2.63, 5.376, 23.959], [10.546, 3.629, 22.846], [2.511, 3.687, 20.339], [7.883, 5.381, 23.946], [3.928, 7.128, 24.331], [5.292, 7.13, 22.856], [3.632, 1.889, 20.201], [3.926, 0.129, 24.337], [6.352, 3.624, 17.085], [7.767, 0.169, 20.487], [3.926, 5.339, 15.922], [9.129, 1.88, 22.364], [5.015, 3.728, 20.716], [1.161, 5.378, 22.563], [5.29, 0.13, 22.858], [3.716, 5.396, 20.202], [10.273, 10.602, 20.656], [7.818, 7.17, 20.531], [2.262, 8.652, 18.74], [3.875, 8.884, 22.376], [10.312, 8.695, 18.775], [10.344, 7.129, 20.689], [5.075, 5.402, 18.652], [4.965, 0.121, 20.755], [6.405, 8.881, 22.562], [5.294, 3.629, 22.855], [1.041, 3.63, 18.965], [7.549, 5.403, 18.753], [6.407, 1.878, 22.569], [5.136, 1.893, 18.921], [10.548, 7.13, 22.844], [3.618, 8.892, 20.269], [9.18, 7.133, 24.314], [6.737, 0.128, 24.38], [7.882, 8.881, 23.947], [9.133, 5.382, 22.361], [6.374, 7.194, 19.076], [1.482, 3.63, 24.382], [9.178, 0.133, 24.324], [3.879, 1.877, 22.375], [10.416, 5.427, 18.806], [9.01, 1.851, 20.213], [5.048, 8.879, 18.906], [7.884, 1.879, 23.952], [10.544, 0.133, 22.849], [3.927, 3.625, 24.331], [6.259, 10.587, 19.112], [6.371, 3.65, 19.157], [6.407, 5.381, 22.561], [6.738, 3.633, 24.377], [1.485, 7.127, 24.377], [4.999, 7.07, 20.695], [9.178, 3.632, 24.317], [7.155, 1.824, 16.553], [3.879, 5.376, 22.375], [5.881, 5.421, 16.392], [1.161, 1.881, 22.566], [6.739, 7.132, 24.375], [7.842, 3.597, 20.533], [1.053, 7.189, 19.088], [1.053, 7.025, 16.793], [2.45, 2.13, 18.314], [7.075, 5.152, 14.914], [8.611, 4.508, 13.908], [5.98, 1.829, 14.955], [1.481, 10.504, 16.938], [4.695, 1.351, 13.813], [9.421, 6.35, 14.396], [1.344, 3.797, 16.676], [10.451, 7.605, 15.219], [6.356, 7.244, 16.975], [7.925, 4.43, 12.36], [6.237, 0.132, 17.048], [5.883, 0.386, 12.653], [1.024, 10.45, 18.917], [10.424, 1.924, 18.719], [2.155, 5.438, 16.363], [1.887, 1.66, 16.402], [3.312, 1.609, 15.303], [0.45, 1.696, 15.126], [7.217, 8.997, 16.268], [1.581, 5.912, 14.52], [2.415, 7.002, 20.505], [2.526, 0.187, 20.249], [9.086, 0.264, 13.752]]}, "run_times": ["melt and quench of 2 cells with the learned potential PET-MAD, 64 runs (170 atoms): 2,147 to 6,907 s each on 4 vCPUs (AMD EPYC, Intel Xeon).", "r²SCAN relaxation, 126 runs (170 atoms): 148 to 974 s each on 16 vCPUs (AMD EPYC, Intel Xeon).", "HSE06 single point, 4 runs (170 atoms): 543 to 800 s each on 16 vCPUs (AMD EPYC, Intel Xeon)."]}